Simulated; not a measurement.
{"material": "amorphous SiO₂/largely crystalline HfO₂ with an oxide layer of Pa", "family": "dipole layers between amorphous silica and largely crystalline hafnia", "design": {"dopant": "Pa", "codopant": null, "share": 50}, "added_cations_1e14_per_cm2": {"Pa": 7.26}, "method": "Learned potentials made this structure. NEP89 quenched the two films, and PET-MAD relaxed them, and then, with every mass set to 25 u, melted the middle of the stack at 5000 K, held it at 3200 K for 4.5 ps, cooled it to 1400 K in 9 ps and then to 100 K, and relaxed it. r²SCAN at 500 eV (PAW, Γ point, dipole correction) then relaxed it for up to 12 steps, towards 0.12 eV/Å. Atoms tagged 0 stayed where the potentials put them, and those tagged 2 moved as one body. The undoped stacks' and crystalline oxides' values were calculated beforehand in the DFT code, with the same PAW files. A threshold shift is the vacuum step of a blank, which is the same stack with a layer of HfO₂, less this stack's.", "check_against_measurements": "This method missed its check: for six elements, differences between mean shifts were 0.32 V off, where 0.25 was allowed and predicting no change gives 0.44. That supports a large change's direction, and not its size. The other quantities are unchecked. No measured shift was compared for Pa.", "limits": "There is no silicon channel, gate metal or fixed charge, and the layer was put at the interface by hand. The potentials have no explicit long-range electrostatics. PET-MAD's energies favour large dipoles more than r²SCAN's do, so it probably exaggerates differences between layers. The slab's free faces can set its gap. The melt's height is fixed by an assumed volume for each oxide, which the added thickness mostly repeats.", "note": "This is one small glass. Its step scatters from glass to glass by 0.6 to 1.2 V, depending on the layer, so only the mean of many is a prediction. A state's shares are as the DFT code divides it among the atoms, and another division would give other shares.", "zero_of_the_shifts": "The blank only adds HfO₂ to HfO₂, which should shift nothing, yet its vacuum step lies 0.26 ± 0.05 V from that of the stack with no layer, for an unknown cause. So the zero of these shifts is unsure by about that much, and those from the blank were mostly more negative than the measured ones.", "threshold_shift_of_all_cells_V": {"mean": -0.263, "standard_error": 0.056, "cells": 127, "mean_from_the_stack_with_no_layer": 0.001}, "r2SCAN": {"vacuum_step_hafnia_less_silica_eV": -0.813, "slab_gap_eV": 2.092, "highest_filled_state_shares": {"Si": 0.0, "O": 0.95, "Hf": 0.05, "Pa": 0.0}, "lowest_empty_state_shares": {"Si": 0.0, "O": 0.1, "Hf": 0.01, "Pa": 0.9}, "threshold_shift_V": -0.583, "largest_force_left_eV_per_angstrom": 0.098, "dopants": {"Pa": {"effective_coordination_number": 5.03, "oxygen_bond_angstrom": 2.161, "share_of_its_oxygens_on_Si": 0.4, "share_of_its_oxygens_on_Hf": 0.6}}, "Si_O_Si_bridges": 39, "oxygens_on_one_Si": 18, "O_O_bonds": 0}, "structure_from_the_learned_potentials": {"cell_angstrom": [10.5, 10.5, 30.0], "elements": "Si O O Si O O O O O O O O O O Si O O O O Si O Si O Si O O O Si O O Si O Si Si O O O O O Si O O Si Si Si Si Si O O O O O O Si Si O O O Si Si Si Si O O O O O O Si Si O O O O Hf O O Hf Hf O O Hf O O O O O Hf Hf O O Hf Hf O O Hf O O O O O Hf O O O Hf Hf Hf O O Hf O O O Hf O O O O O O O O Hf O Hf Hf Hf Hf O O O O O O O O Hf Hf Hf Hf O O O O O O O O Pa O Pa O Pa Pa O O O O O O O Pa Pa O O Pa Pa O O O O", "tags": "1001111100110100100000001010110110011001000101000001100100111100111110012212212222211111122211212111212122211212122211221122112121112212122211111111111111111111111111111111", "positions_angstrom": [[4.68, 5.051, 9.832], [6.033, 1.217, 6.393], [3.886, 8.082, 8.709], [0.308, 2.991, 14.907], [0.77, 10.032, 13.846], [8.93, 0.099, 12.66], [0.065, 0.458, 9.521], [0.844, 4.354, 14.068], [4.447, 2.524, 8.12], [1.002, 2.716, 5.356], [6.372, 0.899, 18.561], [7.575, 3.084, 11.913], [8.086, 0.843, 8.079], [1.649, 7.445, 9.874], [3.244, 1.565, 8.649], [6.092, 9.52, 7.925], [0.626, 1.371, 11.883], [9.304, 9.105, 8.128], [6.905, 5.936, 6.122], [1.547, 9.244, 5.96], [5.449, 5.414, 8.372], [9.769, 4.477, 8.589], [0.288, 3.91, 7.489], [2.596, 6.413, 6.083], [9.45, 8.724, 19.015], [10.462, 9.365, 5.681], [8.116, 10.2, 10.288], [6.982, 0.121, 7.095], [6.393, 8.951, 14.734], [5.141, 3.673, 10.584], [2.14, 1.703, 5.971], [9.91, 4.225, 12.031], [4.395, 6.375, 12.523], [4.805, 9.402, 8.896], [7.857, 9.764, 6.027], [8.848, 3.665, 9.664], [1.607, 5.64, 11.793], [8.753, 5.523, 7.899], [1.642, 5.239, 5.485], [7.81, 9.548, 15.357], [5.622, 3.816, 6.22], [9.032, 7.354, 6.064], [8.516, 5.862, 6.335], [7.638, 10.156, 11.819], [4.952, 2.414, 6.569], [10.352, 0.665, 13.111], [9.152, 8.893, 6.492], [4.192, 6.049, 6.064], [2.104, 0.169, 5.419], [2.278, 7.878, 5.378], [9.487, 4.816, 5.474], [3.043, 5.081, 9.66], [3.533, 7.757, 12.599], [5.515, 5.344, 6.736], [2.284, 7.912, 8.46], [5.628, 6.721, 13.543], [2.138, 6.531, 7.638], [2.01, 1.713, 7.607], [9.084, 10.444, 9.038], [0.385, 5.247, 12.766], [1.683, 5.824, 10.17], [8.526, 4.182, 11.198], [3.814, 0.082, 8.487], [1.738, 9.137, 7.564], [0.32, 5.233, 9.579], [6.334, 0.537, 12.263], [4.935, 6.189, 10.998], [2.453, 1.799, 10.034], [1.312, 0.744, 10.576], [0.465, 4.179, 5.899], [3.65, 2.209, 5.622], [7.89, 5.664, 11.411], [7.342, 10.098, 24.577], [2.094, 3.086, 24.595], [9.032, 8.233, 20.965], [2.095, 10.091, 24.582], [4.538, 6.583, 24.644], [2.09, 8.161, 20.456], [5.967, 3.087, 23.103], [9.782, 3.09, 24.641], [7.342, 3.094, 24.571], [0.722, 10.092, 23.111], [9.784, 6.594, 24.635], [0.832, 3.141, 21.043], [0.378, 6.957, 21.024], [6.12, 10.22, 20.851], [8.347, 5.136, 17.3], [7.08, 4.865, 20.402], [1.627, 7.044, 17.282], [2.094, 6.594, 24.593], [4.538, 3.081, 24.639], [0.724, 3.093, 23.12], [4.692, 6.564, 19.333], [1.858, 8.902, 16.041], [10.107, 4.841, 22.825], [9.159, 3.208, 17.921], [2.131, 8.339, 22.631], [0.919, 9.867, 20.886], [2.71, 6.254, 19.771], [4.735, 9.894, 17.04], [7.379, 8.341, 22.626], [6.81, 4.647, 15.899], [10.105, 8.343, 22.819], [0.159, 6.171, 18.46], [2.134, 4.844, 22.638], [8.637, 8.342, 24.208], [3.386, 1.334, 24.216], [7.457, 1.183, 20.41], [5.752, 6.418, 21.016], [7.38, 4.849, 22.622], [6.056, 1.486, 16.525], [4.537, 10.084, 24.641], [8.161, 6.715, 20.036], [9.784, 10.092, 24.634], [8.634, 1.342, 24.205], [7.377, 1.342, 22.619], [8.815, 10.213, 20.878], [6.977, 6.791, 16.03], [10.106, 1.345, 22.821], [4.851, 1.335, 22.82], [5.875, 2.987, 14.772], [1.804, 2.468, 15.288], [4.856, 4.838, 22.828], [3.386, 8.333, 24.217], [1.276, 0.619, 17.725], [5.408, 9.649, 19.018], [8.634, 4.841, 24.208], [0.032, 10.416, 19.175], [5.968, 10.087, 23.109], [9.068, 1.392, 18.941], [3.764, 10.048, 14.424], [10.023, 1.88, 14.092], [2.13, 1.346, 22.631], [4.854, 8.335, 22.826], [4.903, 5.396, 15.897], [7.344, 6.593, 24.587], [7.362, 8.575, 12.115], [0.725, 6.592, 23.116], [5.973, 6.588, 23.114], [3.389, 4.835, 24.221], [0.531, 8.14, 14.609], [2.308, 5.027, 17.076], [6.498, 2.976, 20.898], [3.989, 8.616, 19.96], [6.118, 7.91, 18.423], [5.082, 9.526, 10.483], [8.948, 8.71, 14.519], [8.852, 4.123, 19.751], [10.304, 7.363, 16.294], [4.003, 9.878, 12.304], [3.872, 4.942, 13.208], [5.612, 2.732, 12.52], [3.932, 1.604, 12.573], [3.012, 4.627, 15.263], [5.078, 7.861, 15.955], [1.452, 8.599, 18.655], [5.871, 5.075, 18.815], [7.487, 0.622, 15.418], [9.842, 3.405, 16.069], [2.105, 6.629, 15.054], [4.068, 1.899, 16.516], [0.565, 3.398, 18.435], [7.772, 6.867, 13.237], [2.617, 0.418, 16.129], [3.769, 7.266, 17.424], [2.201, 9.983, 11.078], [8.528, 7.171, 17.73], [0.686, 4.759, 19.955], [7.142, 3.004, 17.122], [7.849, 5.059, 14.242], [8.003, 9.11, 16.899], [10.23, 6.664, 13.284]]}, "structure_after_r2SCAN": {"cell_angstrom": [10.5, 10.5, 30.0], "elements": "Si O O Si O O O O O O O O O O Si O O O O Si O Si O Si O O O Si O O Si O Si Si O O O O O Si O O Si Si Si Si Si O O O O O O Si Si O O O Si Si Si Si O O O O O O Si Si O O O O Hf O O Hf Hf O O Hf O O O O O Hf Hf O O Hf Hf O O Hf O O O O O Hf O O O Hf Hf Hf O O Hf O O O Hf O O O O O O O O Hf O Hf Hf Hf Hf O O O O O O O O Hf Hf Hf Hf O O O O O O O O Pa O Pa O Pa Pa O O O O O O O Pa Pa O O Pa Pa O O O O", "tags": "1001111100110100100000001010110110011001000101000001100100111100111110012212212222211111122211212111212122211212122211221122112121112212122211111111111111111111111111111111", "positions_angstrom": [[4.693, 5.052, 9.82], [6.033, 1.217, 6.393], [3.886, 8.082, 8.709], [0.463, 2.894, 14.86], [0.882, 9.942, 13.775], [8.992, 0.037, 12.657], [0.085, 0.441, 9.513], [1.028, 4.229, 14.004], [4.447, 2.524, 8.12], [1.002, 2.716, 5.356], [6.56, 0.837, 18.492], [7.634, 3.035, 11.882], [8.086, 0.843, 8.079], [1.668, 7.424, 9.88], [3.244, 1.565, 8.649], [6.092, 9.52, 7.925], [0.671, 1.328, 11.872], [9.304, 9.105, 8.128], [6.905, 5.936, 6.122], [1.547, 9.244, 5.96], [5.449, 5.414, 8.372], [9.769, 4.477, 8.589], [0.288, 3.91, 7.489], [2.596, 6.413, 6.083], [9.687, 8.648, 18.942], [10.462, 9.365, 5.681], [8.129, 10.219, 10.285], [6.982, 0.121, 7.095], [6.585, 8.848, 14.696], [5.193, 3.701, 10.599], [2.14, 1.703, 5.971], [9.99, 4.147, 12.027], [4.477, 6.347, 12.528], [4.805, 9.402, 8.896], [7.857, 9.764, 6.027], [8.88, 3.637, 9.661], [1.7, 5.56, 11.753], [8.753, 5.523, 7.899], [1.642, 5.239, 5.485], [7.994, 9.469, 15.33], [5.622, 3.816, 6.22], [9.032, 7.354, 6.064], [8.516, 5.862, 6.335], [7.689, 10.112, 11.819], [4.952, 2.414, 6.569], [10.429, 0.582, 13.091], [9.152, 8.893, 6.492], [4.192, 6.049, 6.064], [2.104, 0.169, 5.419], [2.278, 7.878, 5.378], [9.487, 4.816, 5.474], [3.064, 5.046, 9.61], [3.621, 7.728, 12.689], [5.515, 5.344, 6.736], [2.284, 7.912, 8.46], [5.768, 6.669, 13.489], [2.138, 6.531, 7.638], [2.01, 1.713, 7.607], [9.096, 10.448, 9.031], [0.502, 5.148, 12.744], [1.713, 5.795, 10.137], [8.598, 4.149, 11.201], [3.814, 0.082, 8.487], [1.738, 9.137, 7.564], [0.321, 5.244, 9.574], [6.381, 0.486, 12.28], [4.928, 6.207, 10.972], [2.451, 1.814, 10.025], [1.346, 0.717, 10.552], [0.465, 4.179, 5.899], [3.65, 2.209, 5.622], [7.992, 5.641, 11.422], [7.622, 10.026, 24.506], [2.374, 3.015, 24.523], [9.293, 8.177, 20.911], [2.375, 10.02, 24.511], [4.818, 6.512, 24.572], [2.322, 8.087, 20.389], [6.247, 3.016, 23.032], [10.062, 3.019, 24.569], [7.622, 3.023, 24.499], [1.002, 10.021, 23.039], [10.064, 6.523, 24.563], [1.049, 3.048, 20.968], [0.625, 6.878, 20.946], [6.395, 10.118, 20.767], [8.522, 5.078, 17.203], [7.321, 4.8, 20.347], [1.832, 6.973, 17.233], [2.374, 6.523, 24.522], [4.818, 3.01, 24.567], [1.004, 3.022, 23.048], [4.926, 6.484, 19.274], [2.085, 8.818, 15.937], [10.387, 4.77, 22.754], [9.358, 3.175, 17.869], [2.411, 8.268, 22.56], [1.16, 9.79, 20.813], [2.943, 6.176, 19.721], [4.903, 9.818, 16.981], [7.659, 8.27, 22.554], [6.981, 4.587, 15.82], [10.385, 8.272, 22.748], [0.351, 6.101, 18.378], [2.414, 4.773, 22.566], [8.917, 8.271, 24.136], [3.666, 1.263, 24.145], [7.689, 1.112, 20.345], [5.997, 6.352, 20.944], [7.66, 4.778, 22.55], [6.24, 1.412, 16.508], [4.817, 10.013, 24.57], [8.383, 6.696, 19.956], [10.064, 10.021, 24.562], [8.914, 1.27, 24.134], [7.657, 1.271, 22.548], [9.09, 10.16, 20.796], [7.13, 6.725, 15.967], [10.386, 1.274, 22.75], [5.131, 1.264, 22.748], [6.011, 2.973, 14.673], [1.943, 2.342, 15.262], [5.136, 4.767, 22.757], [3.666, 8.262, 24.145], [1.447, 0.553, 17.656], [5.632, 9.56, 18.955], [8.914, 4.77, 24.137], [0.228, 10.364, 19.133], [6.248, 10.016, 23.037], [9.257, 1.347, 18.869], [3.953, 10.029, 14.385], [10.125, 1.778, 14.105], [2.41, 1.275, 22.56], [5.134, 8.264, 22.754], [5.052, 5.33, 15.824], [7.624, 6.522, 24.516], [7.435, 8.523, 12.084], [1.005, 6.521, 23.045], [6.253, 6.517, 23.042], [3.669, 4.764, 24.15], [0.708, 8.05, 14.56], [2.52, 4.942, 17.054], [6.762, 2.91, 20.82], [4.22, 8.544, 19.9], [6.319, 7.826, 18.325], [5.125, 9.505, 10.475], [9.113, 8.623, 14.462], [9.11, 4.139, 19.676], [10.49, 7.357, 16.27], [4.073, 9.857, 12.289], [3.998, 4.891, 13.183], [5.685, 2.713, 12.487], [4.016, 1.546, 12.483], [3.176, 4.502, 15.255], [5.254, 7.754, 15.895], [1.699, 8.532, 18.581], [6.091, 4.984, 18.762], [7.644, 0.536, 15.373], [10.02, 3.38, 16.01], [2.274, 6.478, 15.042], [4.252, 1.858, 16.447], [0.753, 3.36, 18.376], [7.908, 6.856, 13.231], [2.822, 0.342, 16.114], [3.972, 7.181, 17.373], [2.282, 9.976, 11.037], [8.777, 7.073, 17.713], [0.951, 4.676, 19.906], [7.339, 2.932, 17.016], [7.986, 5.023, 14.156], [8.2, 9.018, 16.856], [10.371, 6.564, 13.289]]}, "run_times": ["melt and quench of 2 cells with the learned potential PET-MAD, 64 runs (172 atoms): 2,159 to 5,336 s each on 4 vCPUs (AMD EPYC, Intel Xeon).", "r²SCAN relaxation, 128 runs (172 atoms): 265 to 5,356 s each on 16 vCPUs (AMD EPYC, Intel Xeon).", "HSE06 single point, 4 runs (172 atoms): 489 to 1,378 s each on 16 vCPUs (AMD EPYC, Intel Xeon)."]}